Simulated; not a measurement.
{"formula": "KH", "space_group": "Fm-3m", "property": "point defect", "of": {"defect": "interstitial K"}, "method": {"name": "r²SCAN supercell at one k-point, searched from several starting structures in PBEsol, corrected for its size, and set against HSE06's band edges", "program": "VASP 6.6.1, with our DFT code for the band edges and the permittivity, and pydefect 0.10.1 for the correction", "known_error": "This sort of defect wasn't checked systematically, but donors' levels deeper than 0.1 eV were 0.4 eV from measured ones on average, and anion vacancies' 0.6 eV; formation energies were 0.5 eV off for Schottky and Frenkel pairs, nearly all in halides, and a like calculation of neutral oxygen vacancies was 0.8 eV off."}, "notes": ["Charges from +1 to −1 were calculated, in a supercell of 54 atoms whose images lie 12.0 Å apart. There, at one mean-value k-point, away from Γ, VASP relaxed four defect structures with PBEsol, and then, with r²SCAN, the best at each charge that the defect held. A relaxation stops, often at its first step in the second functional, once it is predicted to gain under 4 meV more in the first or 8 meV in the second, and that gain is counted. One that runs out of steps may have up to 50 meV left. The size correction (after Kumagai and Oba) uses a static permittivity of 7.1.", "The remaining notes are on the crystal's structure and ground state.", "The gap in r²SCAN is typically 20 to 30% too narrow, by our tests."], "caution": "Some of these results are doubtful; see the notes after them.", "values": {"host_band_gap_eV": 4.5, "stable_charges": [1, 0], "transition_levels": [{"charges": "+1/0", "above_valence_band_eV": 4.36, "below_conduction_band_eV": 0.14, "kind": "shallow donor"}], "formation_energy_with_fermi_level_at_valence_band_top_eV": {"+1": -1.1, "0": 3.26}, "formation_energy_with_fermi_level_in_mid_gap_eV": 1.15, "growth_for_these_energies": {"chemical_potentials_from_elements_at_0_K_eV": {"K": 0.0}, "in_equilibrium_with": ["elemental K"]}}, "structure": {"cell": {"a": 5.658}, "sites": [["K", "4a", 0, 0, 0], ["H", "4b", 0.5, 0.5, 0.5]], "relaxed_in": "r²SCAN", "starting_structure": "a measured one from the Crystallography Open Database"}, "ground_state": {"method": "r²SCAN", "program": "our DFT code", "energy_above_hull_meV_per_atom": 0, "magnetic_order": "none"}, "repeats": [{"of": "the study of a defect", "report": ["With r²SCAN, our DFT code recomputed the charge states that are stable or nearly so, on VASP's structures, with its own PAW files and elemental energies. The conditions of growth, the permittivity and HSE06's shift of the band edges weren't recomputed. Our DFT code's orbitals weren't examined, so VASP's runs decide which states count, and which of them move with a band edge. VASP's values are in brackets. Counting from the valence-band top, it has (+1/0) shallow, about 0.14 eV from the conduction-band bottom by a hydrogen-like model (shallow, about 0.14 eV from the conduction-band bottom by a hydrogen-like model). The defect's formation energy in mid-gap is 1.02 eV (1.15 eV), and its cost there from its element is 1.02 eV (1.15 eV). A shallow level comes from our DFT code's own mass, but the search for a deeper state wasn't repeated.", "VASP finds no acceptor level, and the states that our DFT code repeated give none. A shallow level is a hydrogen-like estimate from our DFT code's own mass, and the search for a deeper state wasn't repeated."], "run_times": {"this_calculation": ["Our DFT code, r²SCAN single point, 2 runs (1 k-point): 6 s (54 atoms) and 18 s (55 atoms, charged cell) on 4 vCPUs (Intel Xeon).", "pydefect, finite-size charge corrections: 2 s on 4 vCPUs (Intel Xeon).", "Our DFT code, r²SCAN single point with band energies (2 atoms, 7×7×7 k-mesh, bands at 26 k-points): 3 s on 4 vCPUs (Intel Xeon).", "Together these used 1.9 vCPU-minutes."]}}], "notes_on_the_results": {"notes": ["Aligned by the mean electrostatic potential, HSE06's valence-band top lies 0.46 eV below r²SCAN's, and its conduction-band bottom 0.17 eV above r²SCAN's, whose gap is 3.87 eV with the supercell's settings. Unless it is said below, a deep level stays put while those edges move, so its depth changes by that edge's shift.", "The level (+1/0) is shallow: no deeper state of its electron was found by a search that began in PBEsol, and a hydrogen-like model with a calculated band mass of 0.52 free-electron masses binds it by roughly 0.14 eV.", "At a charge of +1, it has 4 H at 2.48 Å and 4 K at 3.00 Å.", "By these energies the crystal can't form from H₂ at 1000 K and 1 bar (−0.71 eV for H), so the growth that needs the least of that gas is taken, whether or not it is the best.", "With the Fermi level less than 1.10 eV above the valence-band top its energy is below zero, so it would form until it had pushed the Fermi level back.", "Only the nearest neighbours are listed, so longer bonds may be left out. HSE06 often makes so wide a gap too narrow, by a few tenths of an eV or, in the widest, by over 2 eV, so levels may lie further from one edge or both than is given, and one just inside the true gap may be missed. The edges' error also passes into the formation energies of charged states, and of those with a shallow or localised carrier.", "The remaining notes are on the crystal's structure and ground state.", "Learned potentials relaxed some other structures of this formula and put them higher, and DFT didn't calculate them, so one may still be lower."]}, "run_times": {"this_property": ["Our DFT code, r²SCAN single point, 2 runs (2 atoms): 2 s (9×9×9 k-mesh) and 4 s (6×6×6 k-mesh) on 4 vCPUs.", "Our DFT code, HSE06 single point with band energies (2 atoms, 5×5×5 k-mesh, bands at 1 k-point): 2 s on 16 vCPUs (Intel Xeon).", "Our DFT code, r²SCAN single point with band energies (2 atoms, 7×7×7 k-mesh, bands at 4 k-points): 6 s on 4 vCPUs (Intel Xeon).", "Our DFT code, r²SCAN DFPT Γ-point phonons, permittivity and Born charges with their ground state (2 atoms, 6×6×6 k-mesh, further k-points of its own for the field's response): 10 s on 4 vCPUs (Intel Xeon).", "pydefect, finite-size charge corrections, 4 runs: 2 to 3 s each on 4 vCPUs (AMD EPYC), summing to 11 s.", "Its runs, timed or not, include those on the perfect crystal, and any on an element, but not those behind its hull of competing phases."]}}